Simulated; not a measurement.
{"formula": "CsAgBrF", "space_group": "P6_3mc", "property": "band gap", "method": {"name": "HSE06, without phonons or spin–orbit coupling, but for the values that name the coupling", "program": "dft", "known_error": "In our tests on 80 compounds of Cu or Ag, HSE06 missed the measured gap by 0.35 eV on average, and was usually too narrow."}, "values": {"band_gap_eV": 3.38, "gap_type": "direct", "valence_top_at": "Γ", "conduction_bottom_at": "Γ", "least_direct_gap_eV": 3.38, "band_gap_with_spin_orbit_eV": 3.35}, "structure": {"cell": {"a": 4.55, "c": 13.113}, "sites": [["Cs", "2b", "1/3", "2/3", 0], ["Ag", "2a", 0, 0, 0.2416], ["Br", "2b", "1/3", "2/3", 0.2952], ["F", "2a", 0, 0, 0.0704]], "relaxed_in": "r²SCAN+rVV10", "starting_structure": "a calculated one from the Alexandria database"}, "ground_state": {"method": "r²SCAN+rVV10", "program": "dft", "energy_above_hull_meV_per_atom": 44, "band_gap_eV": 2.37, "magnetic_order": "none"}, "notes_on_the_results": {"notes": ["The gap with spin–orbit coupling is HSE06's, less the 0.03 eV that the coupling takes from the gap in r²SCAN on this structure."]}, "run_times": {"this_property": ["HSE06 single point (8 atoms, 50 k-points): 20 s on 16 vCPUs (Intel Xeon).", "r²SCAN single point, 2 runs (8 atoms): 6 s (50 k-points) and 17 s (192 k-points) on 4 vCPUs (Intel Xeon).", "r²SCAN single point with band energies, 2 runs (8 atoms, 50 k-points): 14 s (bands at 3 k-points) and 16 s (bands at 45 k-points) on 4 vCPUs (Intel Xeon).", "r²SCAN+SOC single point with band energies (8 atoms, 50 k-points, with a search for the band edges over many further k-points): 22 s on 16 vCPUs (Intel Xeon).", "Together these used 15 vCPU-minutes.", "Of these, the runs added for a study of the band edges with spin–orbit coupling (methods run: r²SCAN, r²SCAN+SOC) used 9.4 vCPU-minutes.", "A calculation may also rest on runs that weren't added for it."]}}